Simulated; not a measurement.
{"formula": "Cs2AgI5", "space_group": "Fmmm", "property": "electric field gradients and quadrupole couplings", "method": {"name": "r²SCAN+rVV10", "program": "dft", "known_error": "In our tests on 74 crystals, 83 quadrupole couplings of various elements lay typically 10% from the measured ones, and within 25% four times in five, though small ones can be far off."}, "notes": ["The gradients are for atoms at rest. Vzz is the tensor's principal value of largest size. A coupling is the size of eQVzz/h, for the isotope's tabulated quadrupole moment Q (Stone, IAEA, INDC(NDS)-0833, 2021). A site's number counts its element's sites in the structure's order.", "Spin–orbit coupling is left out, which can move the gradients at and beside I. In our tests it moved some heavy elements' by next to nothing, and Bi's in Bi₂Se₃ by over half.", "The remaining notes are on the crystal's structure and ground state.", "The gap of a halide in r²SCAN+rVV10 is typically 25 to 35% too narrow, by our tests."], "caution": "Some of these results are doubtful; see the notes after them.", "values": {"sites": {"Cs": {"Vzz_1e21_V_per_m2": -3.45, "asymmetry": 0.87, "isotope": "133Cs", "quadrupole_coupling_size_MHz": 0.286, "highest_NQR_line_MHz": 0.056}, "Ag": {"Vzz_1e21_V_per_m2": -15.5, "asymmetry": 0.1}, "I1": {"Vzz_1e21_V_per_m2": 133, "asymmetry": 0.04, "Vzz_axis": "along b (towards a neighbouring I)", "isotope": "127I", "quadrupole_coupling_size_MHz": 2208, "highest_NQR_line_MHz": 662}, "I2": {"Vzz_1e21_V_per_m2": 68.5, "asymmetry": 0.09, "Vzz_axis": "along b (along its bonds to Ag and I)", "isotope": "127I", "quadrupole_coupling_size_MHz": 1139, "highest_NQR_line_MHz": 341}, "I3": {"Vzz_1e21_V_per_m2": 31.8, "asymmetry": 0.14, "Vzz_axis": "along c (towards a neighbouring Ag)", "isotope": "127I", "quadrupole_coupling_size_MHz": 529, "highest_NQR_line_MHz": 158}}}, "structure": {"cell": {"a": 9.027, "b": 12.275, "c": 13.199}, "sites": [["Cs", "8f", 0.25, 0.25, 0.25], ["Ag", "4a", 0, 0, 0], ["I", "4b", 0, 0, 0.5], ["I", "8h", 0, 0.2576, 0], ["I", "8i", 0, 0, 0.201]], "relaxed_in": "r²SCAN+rVV10", "starting_structure": "a calculated one from the Alexandria database"}, "ground_state": {"method": "r²SCAN+rVV10", "program": "dft", "energy_above_hull_meV_per_atom": 38, "magnetic_order": "none"}, "notes_on_the_results": {"notes": ["By Löwdin's projections, I1's p orbital along the axis of Vzz holds 1.12 electrons, and the two across it 1.96 each on average; I2's p orbital along the axis of Vzz holds 1.47 electrons, and the two across it 1.87 each on average; I3's p orbital along the axis of Vzz holds 1.68 electrons, and the two across it 1.84 each on average. These counts move charge from anions to cations, so they compare only between sites with like neighbours, and to about 0.03 electron. In our tests such counts followed large changes of a gradient, but not always those of about 10%.", "Where the asymmetry is near 1, Vzz's sign and axis say little."]}, "run_times": {"this_property": ["r²SCAN+rVV10 single point with electric field gradients (8 atoms, 105 k-points): 25 s on 4 vCPUs (Intel Xeon).", "r²SCAN+rVV10 single point (8 atoms, 105 k-points): 32 s on 4 vCPUs (Intel Xeon).", "Together these used 3.8 vCPU-minutes."]}}